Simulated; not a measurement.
{"formula": "SrMnO4", "space_group": "P2_1/c", "property": "refractive index and optical absorption", "method": {"name": "r²SCAN+U by independent particles, moved to HSE06's gap, without excitons, local fields, phonons or spin–orbit coupling", "program": "dft", "known_error": "We have no test on magnets, and in our tests on 54 other crystals with direct gaps over 1.2 eV, it missed the refractive index measured below the gap by 3% on average."}, "notes": ["HSE06 can hold up moments and open a false gap in a compound that is really a metal, as many with one d electron or a mixed valence are.", "The onsets share the error of HSE06's gap. In our tests on 44 magnetic insulators of 3d metals, HSE06 missed the measured gap, mostly an edge of absorption, by 0.7 eV on average, and was usually too wide.", "Coordinates of k are in the reciprocal axes of the conventional cell.", "The remaining notes are on the crystal's structure and ground state.", "In our tests on oxides, the gap in r²SCAN with a U missed measured ones by 0.5 eV on average, and was about as often too wide as too narrow.", "r²SCAN+U can choose the wrong magnetic order, or give one to a crystal that really has none."], "caution": "Some of these results are doubtful; see the notes after them.", "values": {"refractive_index_at_long_wavelengths": 2.15, "electronic_permittivity": 4.6, "refractive_index_at_589_nm": 2.52, "refractive_index_at_589_nm_by_polarisation": {"at 26° from c": 2.24, "along b": 2.7, "at 11° from a": 2.65}, "birefringence_at_long_wavelengths": 0.174, "birefringence_at_589_nm": 0.459, "abbe_number": null, "onset_of_direct_absorption_at_1_per_μm_eV": 1.77, "onset_above_band_gap_eV": 0.02, "onset_of_direct_absorption_at_10_per_μm_eV": 2.07, "direct_absorption_at_589_nm_per_μm": 15, "efficiency_of_an_ideal_solar_cell_0.5_μm_thick_by_direct_absorption_percent": 21.1}, "structure": {"cell": {"a": 6.722, "b": 7.374, "c": 8.569, "beta": 126.45}, "sites": [["Sr", "4e", 0.1721, 0.1577, 0.2729], ["Mn", "4e", 0.3101, 0.6651, 0.1975], ["O", "4e", 0.1143, 0.664, 0.6195], ["O", "4e", 0.2042, -0.0041, 0.7618], ["O", "4e", 0.3268, 0.6038, 0.0225], ["O", "4e", 0.4085, 0.2187, 0.1215]], "relaxed_in": "r²SCAN+U (U = 1.7 eV on Mn)", "starting_structure": "a guess, made by putting other elements into another crystal's structure, and relaxing or resizing it with learned potentials"}, "ground_state": {"method": "r²SCAN+U", "program": "dft", "energy_above_hull_meV_per_atom": 110, "magnetic_order": "ferromagnetic", "kind_of_order_is_decided_in_this_method": false}, "notes_on_the_results": {"notes": ["Every transition is moved up by 1.51 eV, which makes the least direct gap 1.76 eV, as in HSE06. That is also its band gap, to within 0.02 eV.", "The transition across r²SCAN+U's least direct gap, at a point near k = (0.5, 0.32, 0), is forbidden or nearly so: its Kane energy 2|p|²/m is under 0.01 eV. No transition at that point up to 3.0 eV higher has a mean Kane energy of 1 eV.", "The polarisations' onsets lie close together: their spread, from where one reaches 1 per μm to where all do, is 0.07 eV.", "Up to 9 eV, the mean ε₂, smoothed, has 5 peaks, of which the lowest in energy and the most prominent are 2.6 at 2.2 eV, 3.4 at 3.7 eV, 4.7 at 6.0 eV and 5.0 at 7.7 eV.", "Light of 589 nm lies above the direct gap, so the index there is the real part of a complex one, which we haven't tested and which can change fast with the wavelength. The mean index doesn't rise from 656 nm to 486, where it is 2.45 and 1.96, so it has no Abbe number.", "Sunlight (AM1.5G) offers 20.9 mA/cm² above the band gap of 1.76 eV, of which a film 500 nm thick on a mirror, with no reflection at its front, absorbs 15.8. With only the radiative loss of a perfect absorber with that gap, a film's efficiency would be 21.1%. That is as uncertain as the absorption near the edge.", "The shift exceeds the gap that it corrects, so the strength of the absorption near the edge is uncertain. Where that absorption is strong, the index is uncertain too, even at long wavelengths. In a magnet one shift for all transitions is crude, and those within an ion's own shell, which colour many such crystals, are missing.", "The remaining notes are on the crystal's structure and ground state.", "The magnetic order is undecided, since the lowest states are too close to rank with confidence.", "The gap depends on the order: in r²SCAN+U and on the same k-points, another state, with opposed spins and no net moment, has a gap that is 0.25 eV wider."]}, "run_times": {"this_property": ["HSE06 single point with band energies (24 atoms, 3×3×3 k-mesh, bands at 10 k-points, spin-polarised): 1.8 min on 16 vCPUs (AMD EPYC).", "r²SCAN+U single point with independent-particle optics, 2 runs (24 atoms, 128 k-points, spin-polarised): 82 s (1 k-point for the optics, 68 empty bands) and 21 min (113 empty bands) on 16 vCPUs (AMD EPYC).", "Together these used 6.4 vCPU-hours."]}}